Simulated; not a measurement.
{"formula": "Na2Al2Si3O10·2H2O", "space_group": "Fdd2", "property": "surface energy and band edges", "of": {"face": "(1 1 0)", "terminations": ["2 H (out of O2H2), with O (out of AlSiO2) at 0.58 Å and NaH at 1.34 Å beneath it as cut", "O, with AlSiO (out of AlSiO2) at 0.12 Å, O at 0.36 Å, 2 O (out of O2H2) at 0.66 Å and AlSiO4 at 1.15 Å beneath it as cut"]}, "method": {"name": "r²SCAN on a slab", "program": "dft"}, "notes": ["The cut isn't flat, but goes round some atoms.", "The slab's two sides differ, so its energy and stress are their means, and any pair of numbers is in the order of the terminations.", "The slab is bare and stoichiometric. A learned potential (PET-OMat) chose its cut.", "The remaining notes are on the crystal's structure and ground state.", "The gap in r²SCAN is typically 20 to 30% too narrow, by our tests."], "caution": "Some of these results are doubtful; see the notes after them.", "values": {"mean_surface_energy_J_per_m2": null, "ionisation_energy_eV": null, "electron_affinity_eV": null}, "structure": {"cell": {"a": 18.266, "b": 18.591, "c": 6.585}, "sites": [["Na", "16b", 0.0297, 0.2193, 0], ["Al", "16b", 0.0366, 0.4054, 0.2523], ["H", "16b", 0.051, 0.3562, 0.8309], ["H", "16b", 0.1026, 0.3118, 0.6875], ["Si", "8a", 0, 0, 0.3672], ["Si", "16b", 0.0975, 0.0382, 0.9944], ["O", "16b", 0.0225, 0.4308, 0.0002], ["O", "16b", 0.0449, 0.0978, 0.8914], ["O", "16b", 0.0559, 0.3108, 0.7567], ["O", "16b", 0.0702, 0.0226, 0.2277], ["O", "16b", 0.0687, 0.3167, 0.2577], ["O", "16b", 0.0984, 0.4641, 0.3672]], "relaxed_in": "r²SCAN", "starting_structure": "a measured one from the Crystallography Open Database", "slab": {"atoms": 138, "thickness_A": 19.5, "surface_cell": {"a": 6.59, "b": 13.03, "gamma": 90.0}}}, "ground_state": {"method": "r²SCAN", "program": "dft", "energy_above_hull_meV_per_atom": 0, "magnetic_order": "none"}, "notes_on_the_results": {"notes": ["As cut, the slab has an electric field inside, from a polar cut or from charge that passes between its sides, and it wasn't relaxed. Another termination of this face needn't have one. Such a field tilts a slab's levels, and makes its energy depend on its thickness. So its figures are unreliable, and none is given as a value.", "The cut breaks 7.0 Na–O (2.36 to 2.58 Å), 1.2 Al–O (1.75 Å) and 1.2 Si–O (1.62 Å) bonds per nm², besides 4.7 H···O (1.85 to 2.10 Å) hydrogen bonds, for the two new faces together.", "The remaining notes are on the crystal's structure and ground state.", "Learned potentials relaxed some other structures of this formula and put them higher, and DFT didn't calculate them, so one may still be lower."], "on_the_method": {"known_error": "None applies, since it gives no value."}}, "run_times": {"this_property": ["The learned potential PET-OMat, first guess at the structure, which DFT may not use (46 atoms): 18 s on 4 vCPUs (Intel Xeon).", "The learned potential PET-OMat, screening and relaxations of candidate slabs, 6 runs: from 8 s (at most 128 atoms) to 18 min (at most 200 atoms, 9 faces) on 16 vCPUs, summing to 52 min.", "r²SCAN relaxation in a fixed cell, 5 runs (6 k-points, cell with vacuum): from 53 s (92 atoms, 8 steps) to 2.5 min (138 atoms, 9 steps) on 16 vCPUs (Intel Xeon), summing to 7.1 min.", "r²SCAN single point, 17 runs: from 13 s (46 atoms, 32 k-points) to 24 min (230 atoms, 30 k-points, cell with vacuum) on 16 vCPUs, summing to 60 min.", "r²SCAN single point with band energies, 2 runs (138 atoms, 12 k-points, bands at 17 k-points, cell with vacuum): 3.3 to 5.8 min each on 16 vCPUs (Intel Xeon).", "r²SCAN single point with band energies, 2 runs (46 atoms, bands at 1 k-point): 36 s (12 k-points) and 50 s (24 k-points) on 4 vCPUs (Intel Xeon).", "HSE06 single point with band energies (46 atoms, 12 k-points, bands at 1 k-point): 35 s on 16 vCPUs (Intel Xeon).", "HSE06 single point, 2 runs (92 atoms, 4 k-points, cell with vacuum): 1.9 to 2.4 min each on 16 vCPUs (Intel Xeon).", "Together these used 35 vCPU-hours.", "These runs were for 5 cuts of its faces together."]}}